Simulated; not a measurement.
{"formula": "Hf2Cu", "space_group": "I4/mmm", "property": "surface energy and work function", "of": {"face": "(1 0 3)", "termination": "Hf2Cu, with Hf2Cu at 2.41 Å beneath it as cut"}, "method": {"name": "r²SCAN on a slab", "program": "dft", "known_error": "In our r²SCAN tests, work functions were 0.2 eV too low on average and up to 0.7 (37 faces of 16 crystals), and five elements' mean surface energies within 21% of measurement; compounds' are untested."}, "notes": ["The surface stress is rough: in our test on one face of a metal, it went from 0.8 to 1.9 N/m with the mesh and the thickness.", "The cut breaks 21.6 Hf–Hf (3.06 to 3.48 Å), 17.3 Hf–Cu (2.83 Å) and 4.3 Cu–Cu (3.16 Å) bonds per nm², for the two new faces together.", "The slab is bare and stoichiometric. A learned potential (PET-OMat) chose its cut and starting positions, from which r²SCAN relaxed it. A reconstruction may have been missed, and no other thickness was tried.", "The values leave out spin–orbit coupling."], "structure": {"cell": {"a": 3.159, "c": 11.143}, "sites": [["Hf", "4e", 0, 0, 0.344], ["Cu", "2a", 0, 0, 0]], "relaxed_in": "r²SCAN", "starting_structure": "a measured one from the Crystallography Open Database", "slab": {"atoms": 18, "thickness_A": 14.4, "surface_cell": {"a": 3.16, "b": 7.48, "gamma": 102.2}}}, "values": {"surface_energy_J_per_m2": 1.95, "work_function_eV": 4.12, "tensile_surface_stress_averaged_over_directions_N_per_m": 2.0, "outer_atoms_move_out_from_slab_middle_A": {"Hf": -0.02, "Cu": -0.19}}, "ground_state": {"method": "r²SCAN", "program": "dft", "energy_above_hull_meV_per_atom": 0, "magnetic_order": "none"}, "run_times": {"this_property": ["The learned potential PET-OMat, first guess at the structure, which DFT may not use (3 atoms): 8 s on 4 vCPUs (AMD EPYC).", "The learned potential PET-OMat, screening and relaxations of candidate slabs, 3 runs (at most 112 atoms): from 28 s (1 face) to 2.1 min (13 faces) on 16 vCPUs (AMD EPYC), summing to 3.1 min.", "r²SCAN relaxation in a fixed cell, 5 runs (cell with vacuum): from 18 s (9 atoms, 144 k-points, 4 steps) to 1.9 min (30 atoms, 48 k-points, 6 steps) on 16 vCPUs (AMD EPYC), summing to 4.5 min.", "r²SCAN single point, 5 runs: from 35 s to 63 s (both of those: 3 atoms, 3,888 k-points) on 4 vCPUs (AMD EPYC), summing to 4.4 min.", "r²SCAN single point, 5 runs: from 35 s (18 atoms, 162 k-points, cell with vacuum) to 97 s (15 atoms, 162 k-points, cell with vacuum) on 16 vCPUs (AMD EPYC), summing to 4.6 min.", "Together these used 3.6 vCPU-hours.", "These runs were for 5 cuts of its faces together."]}}